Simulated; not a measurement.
{"formula": "UGa3", "space_group": "Pm-3m", "property": "altermagnetism and spin splitting", "method": {"name": "r²SCAN", "program": "dft", "known_error": "Its classing of a given order agreed with a second analysis for all 137 antiferromagnets in our tests, so it is as sure as the calculated order and structure."}, "notes": ["These values belong to the calculated collinear order, which may well not be the real one, and another order would have others.", "In the calculated order, spins are opposed in all of the U–U pairs at 4.26 Å and in none at 6.02 Å. The real crystal's pattern can be another.", "The values leave out spin–orbit coupling.", "The remaining notes are on the crystal's structure and ground state.", "A partly filled 5f shell has several states in r²SCAN, and a calculation can end in one that is up to 0.1 eV per atom above the lowest, with another gap and another ranking of the magnetic orders. In our tests, r²SCAN's volumes for metals with moments on uranium ran from 4% too small to 7% too large.", "The moments on uranium are the spins alone, without the orbital moment, which opposes the spin and is usually as large or larger. The real moments on uranium, and their order, may be quite different, and in many such metals they vanish.", "DFT can miss strong correlation in the 5f bands of uranium, so the real states at the Fermi level may be quite different.", "r²SCAN can give a metal moments that are too large, or that the real one lacks, and can choose the wrong order."], "caution": "The crystal's structure or ground state is in some doubt; see the notes after the results.", "structure": {"cell": {"a": 4.256}, "sites": [["U", "1a", 0, 0, 0], ["Ga", "3c", 0, 0.5, 0.5]], "relaxed_in": "r²SCAN", "starting_structure": "a measured one from the Crystallography Open Database"}, "values": {"is_altermagnet": false, "largest_spin_moment_within_a_sphere_μB": 2.22}, "measured": ["Measured: ordered moment 0.72 μB (Cu3Au type, for U, 4.2 K, neutron diffraction).", "Measured: ordered moment 0.95 μB (Cu3Au type, for U, 27 K, neutron diffraction).", "Measured: ordered moment 0.9 μB (for U, magnetically ordered state)."], "ground_state": {"method": "r²SCAN", "program": "dft", "energy_above_hull_meV_per_atom": 0, "magnetic_order": "antiferromagnetic"}, "notes_on_the_results": {"notes": ["It isn't an altermagnet, since a translation takes one spin's atoms to the other's, which makes the two spins' bands the same at every k-point. None of the orders that were searched is one.", "The remaining notes are on the crystal's structure and ground state.", "Learned potentials relaxed some other structures of this formula and put them higher, and DFT didn't calculate them, so one may still be lower."]}}